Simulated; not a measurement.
{"step": "CH2NH* → CH2* + NH*", "face": "NiAl(100)", "about": "Part of a network of reactions for the thermal atomic layer deposition of NiAl on itself. The slab was cut from the crystal at rev-vdW-DF2's lattice (a = 2.881 Å), and is 8.6 Å thick, with its lowest 57% of atoms held and Al outermost. In rev-vdW-DF2 its surface energy is 26% above that of the lowest face that was tried, (110), at chemical potentials midway between those of the film's equilibria with its two neighbouring solids. In rev-vdW-DF2's tests of this slab with Cl, CO and an adatom, a finer k-mesh than the energies' moved an energy of adsorption by up to 0.02 eV (1.4%), a wider cell (where the site was the same) by 0.007 eV (0.4%), and more held layers by 0.03 eV (1.9%), where the percentages are of those energies' mean size.", "method": "Plane-wave PAW DFT in our DFT code. rev-vdW-DF2 made the structures and vibrations, from starts that learned potentials proposed, and r²SCAN+rVV10, optB88-vdW and RPBE are single points on those structures. optB88-vdW is close kin to rev-vdW-DF2, so their agreement shows little, and RPBE has no dispersion, so it binds large fragments too weakly. A star marks what is adsorbed. Each fragment is alone in its cell on a clean face, where a film that grows is crowded and rough. Energies are electronic, with no zero-point energy unless they say so. The slab is Al48Ni36, with its lowest 48 atoms held, in a cell of 1.00 nm² by 25 Å, with a dipole correction. Its k-mesh is 2×2 shifted for structures and 3×3 shifted for energies, which are extrapolated from a Gaussian smearing of 0.2 eV. Each energy had a search for lower electronic states. rev-vdW-DF2's also tested for a magnet, and the other methods have spin only where it found one. Wavenumbers are with the slab held still, so by the reduced mass the stretch of a bond to one of its atoms is too low, by up to about half where that atom is much the lighter. Reactants and products are each at their lowest found, and apart, from runs that aren't among those timed here. Free molecules and solids were relaxed in rev-vdW-DF2 too, in cells and meshes of their own, and each method has one cutoff for them and the slab. Atoms count as bonded within 1.22 times the sum of their covalent radii plus 0.1 Å, and hollows of different stacking aren't told apart.", "search": "The learned potential PET-MAD began 18 scans and 40 guesses with the bonds half made, and refined the lowest, which it also tried at 24 other places. Another learned potential climbed from 32 copies of the lowest tops. DFT tried 3 of the lowest paths, and a lower one may exist. Moves between sites and conformers are taken to be faster than the step. One calculator jumped between all these structures, which is the likely cause of any warning on its trajectory's energy.", "known_errors": ["Against 15 barriers of small molecules on Ru, Rh, Ir and NiAl, derived from measurements (three are those of functionals that match molecular beams, one of them RPBE), the mean absolute error was 0.41 eV (46% of the mean size) in rev-vdW-DF2, 0.50 (55%) in r²SCAN+rVV10, 0.35 (39%) in optB88-vdW and 0.16 (18%) in RPBE. On average rev-vdW-DF2 put the 7 from the gas 0.56 eV (77%) too low, the 5 splittings on the surface 0.29 eV (31%) too low and the 3 recombinations 0.28 eV (22%) too high. In rev-vdW-DF2, 29 differences between them of over 0.2 eV (0.87 on average) were 58% off, and 86% had the right sign. So rev-vdW-DF2 missed our pass mark (0.2 eV and 25%, with differences under 50% off and 85% right in sign). RPBE met it. Trends between faces are barely tested. No measured case had a halogen, a precursor or a large ligand, or was on Mo or a silicide.", "A random 162 steps were searched again on PET-MAD alone, about three times as hard and from another seed. In rev-vdW-DF2 its top was over 0.1 eV lower (about 14% of a typical barrier) in 24, and that much higher in 11. Only 10 of the lower ones were converged saddles that lead to the products, and those were at most 0.5 eV lower.", "As a test of the program alone, VASP made r²SCAN+rVV10 single points on the same structures for 1099 steps of smaller fragments without spin. Its barriers differed from our DFT code's by a mean 0.004 eV (0.6% of their mean size), and by at most 0.03."], "outcome": "The top is a saddle that was converged on DFT's forces, with a negative curvature along its mode. DFT relaxations from its two sides gave the structures before and after it. Those could stop at 0.05 eV/Å, so either may be a shelf and no true minimum.", "top_above_the_reactants_eV": {"rev-vdW-DF2": 1.43, "r²SCAN+rVV10": 1.55, "optB88-vdW": 1.35, "RPBE": 1.42, "range": "0.20 eV, 14% of their mean size (0.20 eV without RPBE)"}, "top_above_the_free_molecule_eV": {"rev-vdW-DF2": -1.41, "r²SCAN+rVV10": -1.52, "optB88-vdW": -1.54, "RPBE": -0.72, "range": "0.82 eV, 63% of their mean size (0.13 eV without RPBE)", "signs": "agree"}, "reaction_energy_eV": {"rev-vdW-DF2": -0.41, "r²SCAN+rVV10": -0.35, "optB88-vdW": -0.56, "RPBE": -0.44, "range": "0.21 eV, 48% of their mean size (0.21 eV without RPBE)", "signs": "agree"}, "rates": {"about": "By transition-state theory, at kT/h over the highest in free energy of the top and the two sides, with no tunnelling, diffusion or count of equivalent paths. Where two fragments meet, a constant is per site, and is to be multiplied by both coverages. The adsorbate's atoms vibrate harmonically on a rigid slab, with imaginary modes and those under 50 cm⁻¹ raised to that, which understates the entropy of what is loosely bound.", "°C": [200, 300, 400], "forward": {"rev-vdW-DF2_zero_point_change_to_the_top_eV": -0.15, "rev-vdW-DF2_prefactor_over_the_top_at_300_°C_per_s": "3.2e+13", "log10_rate_constant_per_s": {"rev-vdW-DF2": [-0.3, 2.2, 4.0], "r²SCAN+rVV10": [-1.6, 1.1, 3.1], "optB88-vdW": [0.5, 2.9, 4.6], "RPBE": [-0.2, 2.3, 4.1], "range": [2.1, 1.8, 1.5], "range_without_RPBE": [2.1, 1.8, 1.5]}}, "backward": {"rev-vdW-DF2_zero_point_change_to_the_top_eV": -0.05, "rev-vdW-DF2_prefactor_over_the_top_at_300_°C_per_s": "2.0e+13", "log10_rate_constant_per_s": {"rev-vdW-DF2": [-5.8, -2.4, 0.0], "r²SCAN+rVV10": [-6.5, -3.0, -0.5], "optB88-vdW": [-6.6, -3.0, -0.5], "RPBE": [-6.0, -2.5, -0.1], "range": [0.8, 0.6, 0.5], "range_without_RPBE": [0.8, 0.6, 0.5]}}, "from_the_gas": {"about": "Of an ideal gas that is trapped at every collision, and then either leaves or takes this step, on 15 sites a nm².", "collisions_per_site_and_s_at_10_Pa": [15000.0, 14000.0, 13000.0], "log10_chance_per_collision": {"rev-vdW-DF2": [0.0, 0.0, 0.0], "r²SCAN+rVV10": [0.0, 0.0, 0.0], "optB88-vdW": [0.0, 0.0, 0.0], "RPBE": [0.0, 0.0, 0.0], "range": [0.0, 0.0, 0.0], "range_without_RPBE": [0.0, 0.0, 0.0]}}}, "in_rev-vdW-DF2": {"apart": {"CH2NH*": "C to 1 Al; N to 2 Al", "CH2*": "C to 2 Al", "NH*": "N to 3 Al"}, "along_the_path": {"before": {"eV_against_the_top_on_the_structures_mesh": -1.4, "parting_C1–N4_Å": 1.52, "bonded": "C to 1 Al; N to 2 Al"}, "top": {"eV_against_the_top_on_the_structures_mesh": 0.0, "parting_C1–N4_Å": 2.44, "bonded": "C to 1 Al; N to 2 Al"}, "after": {"eV_against_the_top_on_the_structures_mesh": -1.67, "parting_C1–N4_Å": 3.29, "bonded": "C to 2 Al; N to 2 Al"}}, "at_the_top": {"bonds_to_the_slab_Å": {"C1–Al(s)": [1.95], "N4–Al(s)": [1.89, 1.89]}, "own_bonds_Å": {"C1–H2": 1.1, "C1–H3": 1.1, "N4–H5": 1.03}, "bader_charge_e": -2.1, "bader_charges_e": {"C1": -0.78, "H2": 0.01, "H3": 0.03, "N4": -1.7, "H5": 0.35}, "work_function_eV": {"clean": 4.22, "with_it": 4.05}, "largest_move_of_a_slab_atom_Å": 0.18, "wavenumbers_cm-1": "354i 118 173 389 468 504 527 529 564 772 821 1329 2967 3043 3378", "structure_Å": "C1 0.00 0.00 1.87; H2 0.90 0.37 2.39; H3 -0.81 -0.17 2.59; N4 -1.49 1.87 1.39; H5 -1.86 2.11 2.31; Al(s) -0.02 -0.76 0.07; Al(s) -0.95 3.14 0.10; Al(s) -2.45 0.91 0.07"}}, "notes": ["No barrier was sought between the gas and its adsorbed state."], "run_times": ["a search for a fragment's poses with the learned potential PET-MAD (89 atoms): 162 s on 16 vCPUs (AMD EPYC).", "a search for a step's saddles with the learned potential PET-MAD (89 atoms): 1,058 s on 16 vCPUs (AMD EPYC).", "rev-vdW-DF2 search for a saddle and its ends in our DFT code, with the learned potential PET-MAD choosing the steps, 2 runs (89 atoms): 799 to 1,114 s each on 16 vCPUs (Intel Xeon).", "rev-vdW-DF2 relaxation of a slab in our DFT code (84 atoms): 53 s on 16 vCPUs (Intel Xeon).", "rev-vdW-DF2 single point on a slab in our DFT code, with a search for lower electronic states, 3 runs (84 to 89 atoms): 25 to 710 s each on 16 vCPUs (AMD EPYC, Intel Xeon).", "r²SCAN+rVV10 single point on a slab in our DFT code, with a search for lower electronic states, 2 runs (84 to 89 atoms): 214 to 378 s each on 16 vCPUs (Intel Xeon).", "optB88-vdW single point on a slab in our DFT code, with a search for lower electronic states, 2 runs (84 to 89 atoms): 37 to 148 s each on 16 vCPUs (AMD EPYC, Intel Xeon).", "RPBE single point on a slab in our DFT code, with a search for lower electronic states, 2 runs (84 to 89 atoms): 33 to 58 s each on 16 vCPUs (AMD EPYC, Intel Xeon).", "searches for saddles and their ends with a learned potential, and not DFT (89 atoms): 5 s on one shared H100.", "rev-vdW-DF2 force constants of an adsorbate by finite differences in our DFT code (89 atoms): 373 s on 16 vCPUs (AMD EPYC)."]}